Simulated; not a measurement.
{"formula": "NiSc2TiO6", "space_group": "R3", "property": "dielectric response", "method": {"name": "r²SCAN+U (U = 2.4 eV on Ni and 1.4 eV on Ti) finite displacements for the vibrations and the Born charges, by forces and Berry phases, and HSE06 perturbation theory for the electronic permittivity, at 0 K, in its magnetic order", "program": "dft", "known_error": "In our tests of this method on magnetic insulators in which HSE06 gave a value, most of them with a U, the electronic permittivity was typically 5% from the measured one (12 crystals, whose mean errors reached 10%), and the static one typically 7% (15, many measured at room temperature, whose mean errors reached 21%)."}, "notes": ["Perturbation theory here doesn't take r²SCAN with spin, so the electronic permittivity is HSE06's, on the same structure.", "The indices and the reflectance, at normal incidence, hold well below the gap and above the vibrations, and the polarisability is by Clausius and Mossotti's relation. A single permittivity is a mean over directions, and the single index and the reflectance follow from the mean electronic permittivity. The principal indices are listed lowest first, and the birefringence is their spread.", "Tensors have x along a and y in the plane of a and b, and a Born tensor is that of the atom at its site's listed position, with a row for each direction of the field. An element's sites are numbered in the structure's order.", "The listed frequencies are harmonic, at Γ and transverse, with each degenerate set given once. Stability away from Γ wasn't calculated.", "The static permittivity is for a cell that keeps its shape, so it leaves out any part from a piezoelectric strain.", "The remaining notes are on the crystal's structure and ground state.", "In our tests on oxides of divalent Mn or Ni, the gap in r²SCAN with a U was mostly too narrow, by up to 1.8 eV.", "r²SCAN+U can choose the wrong magnetic order, or give one to a crystal that really has none."], "structure": {"cell": {"a": 5.196, "c": 13.939}, "sites": [["Ni", "3a", 0, 0, 0], ["Sc", "3a", 0, 0, 0.2104], ["Sc", "3a", 0, 0, 0.7069], ["Ti", "3a", 0, 0, 0.4992], ["O", "9b", 0.0084, 0.371, 0.7697], ["O", "9b", 0.0099, 0.7124, 0.599]], "relaxed_in": "r²SCAN+U (U = 2.4 eV on Ni and 1.4 eV on Ti)", "starting_structure": "a calculated one from the Alexandria database"}, "values": {"static_permittivity": 19.1, "electronic_permittivity": 4.59, "ionic_permittivity": 14.6, "refractive_index": 2.14, "principal_refractive_indices": [2.109, 2.158, 2.158], "birefringence": 0.049, "reflectance_below_the_gap": 0.132, "electronic_polarisability_Å3_per_formula_unit": 14.1, "static_permittivity_tensor": [[18.9, 0, 0], [0, 18.9, 0], [0, 0, 19.6]], "electronic_permittivity_tensor": [[4.66, 0, 0], [0, 4.66, 0], [0, 0, 4.45]], "born_charges_e": [{"site": "Ni", "mean": 2.21, "tensor": [[2.19, 0.21, 0], [-0.21, 2.19, 0], [0, 0, 2.26]]}, {"site": "Sc1", "mean": 3.86, "tensor": [[4.25, -0.14, 0], [0.14, 4.25, 0], [0, 0, 3.07]]}, {"site": "Sc2", "mean": 4.09, "tensor": [[3.98, -0.18, 0], [0.18, 3.98, 0], [0, 0, 4.32]]}, {"site": "Ti", "mean": 5.22, "tensor": [[5.39, -0.01, 0], [0.01, 5.39, 0], [0, 0, 4.88]]}, {"site": "O1", "mean": -2.62, "tensor": [[-3.28, -0.11, 0.91], [-0.21, -2.23, -0.31], [1.13, -0.42, -2.34]]}, {"site": "O2", "mean": -2.51, "tensor": [[-2.03, 0.17, -0.52], [0.19, -2.99, -0.11], [-0.52, -0.12, -2.5]]}], "infrared_active_frequencies_cm-1": [190, 233, 239, 251, 285, 293, 321, 353, 370, 412, 422, 451, 460, 499, 512, 567, 623, 688], "permittivity_that_each_adds": [0.04, 0.04, 0.21, 0.4, 1.59, 3.65, 2.66, 1.45, 0.21, 0.08, 2.2, 0.53, 0.45, 0.26, 0.72, 0.01, 0.03, 0.02], "other_optical_frequencies_cm-1": [], "highest_polar_longitudinal_frequency_cm-1": 763}, "ground_state": {"method": "r²SCAN+U", "program": "dft", "energy_above_hull_meV_per_atom": 24, "magnetic_order": "antiferromagnetic"}, "notes_on_the_results": {"notes": ["Of the 14.6 that the ions add to the mean permittivity, 3.65 comes from the vibration at 293 cm⁻¹ (kinetic energy 63% O and 34% Sc), 2.66 from that at 321 cm⁻¹ (61% O and 30% Sc) and 2.20 from that at 422 cm⁻¹ (88% O and 11% Sc). The lowest vibration that adds 0.1 or more is at 239 cm⁻¹ (52% Sc, 29% Ni and 15% Ti), and adds 0.21. The polar vibrations' mean frequency, weighted by what each adds and taken over inverse squares, is 330 cm⁻¹.", "The lowest optical vibration's kinetic energy is 44% Ni, 37% Sc and 17% Ti, and the highest one's 99% O.", "For comparison, the crystal was relaxed again and calculated wholly in PBEsol, with a U of 6.2 eV on Ni. Its volume there is 1.1% smaller. Its gap on the k-mesh is then 3.23 eV. That gives a mean electronic permittivity of 5.41 and a static one of 21.2, with the lowest vibration at 186 cm⁻¹. That relaxation, and any run in PBEsol with phonons or Berry phases, count in this record's times, but not in its values."]}, "run_times": {"this_property": ["r²SCAN+U finite-difference Γ-point phonons with their ground state (20 atoms, 49 k-points, spin-polarised): 5.7 min on 16 vCPUs (Intel Xeon).", "r²SCAN+U single point with Berry-phase polarisation, 21 runs (20 atoms, 5×5×5 k-mesh, spin-polarised): 13 to 70 s each on 16 vCPUs, summing to 14 min.", "HSE06 single point (20 atoms, 16 k-points, spin-polarised): 12 s on 16 vCPUs (AMD EPYC).", "HSE06 DFPT permittivity and Born charges with their ground state (20 atoms, 16 k-points, further k-points of its own for the field's response, spin-polarised): 4.7 min on 16 vCPUs (Intel Xeon).", "PBEsol+U single point (20 atoms, 49 k-points, spin-polarised): 12 s on 4 vCPUs (Intel Xeon).", "PBEsol+U single point (20 atoms, 196 k-points, spin-polarised): 19 s on 16 vCPUs (Intel Xeon).", "PBEsol+U relaxation (20 atoms, 49 k-points, spin-polarised, 7 steps): 10 s on 16 vCPUs (Intel Xeon).", "PBEsol+U single point with band energies, 3 runs (20 atoms, 196 k-points, spin-polarised): from 27 s (bands at 47 k-points) to 33 s (bands at 45 k-points) on 16 vCPUs (Intel Xeon), summing to 92 s.", "PBEsol+U DFPT Γ-point phonons, permittivity and Born charges with their ground state (20 atoms, 49 k-points, further k-points of its own for the field's response, spin-polarised): 1.7 min on 16 vCPUs (Intel Xeon).", "Together these used 7.5 vCPU-hours."]}}